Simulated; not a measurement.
{"formula": "Mg3WO6", "space_group": "P2_1/c", "property": "Seebeck coefficient against doping and temperature", "of": {"carriers": "holes"}, "method": {"name": "Boltzmann equation at a constant relaxation time, on r²SCAN's bands with spin–orbit coupling", "program": "The DFT code and BoltzTraP2 26.3.1", "known_error": "In our only tests with gaps over 1 eV in r²SCAN, on three oxides and TiCoSb, whose gaps reach 2.2 eV, it fell short of all 14 measured coefficients, typically by a third."}, "notes": ["BoltzTraP2 interpolated the bands from 212 k-points that symmetry leaves distinct, and misses further points near the edges by about 2 meV.", "Each mass is that of one parabolic band with as many holes and the same conductivity or Seebeck coefficient.", "The values without an axis are for grains of all orientations side by side. In so low a symmetry the axes are the conductivity's principal ones, which are found anew at each doping and temperature.", "While one sign of carrier conducts, the coefficient depends on how the relaxation time changes with energy, and not on its length. The second set of values has scattering in proportion to the density of states, which in doped crystals missed measurements by more, nearly always falling short, and sometimes had the wrong sign.", "Doping only moves the Fermi level in the static crystal's bands, which is crude at 10²¹ per cm³. Phonon drag and polarons are left out, and whether the crystal can be so doped or so heated isn't calculated.", "The remaining notes are on the crystal's structure and ground state.", "In a wide-gap oxide of Ti, V, Nb, Ta, Mo or W, the gap in r²SCAN is typically 0 to 15% below the measured edge of absorption, by our tests."], "caution": "Some of these results are doubtful; see the notes after them.", "values": {"net_doping_per_cm3": [1e+18, 1e+19, 1e+20, 1e+21], "seebeck_coefficient_microvolt_per_K": {"300 K": [725, 527, 332, 152], "600 K": [812, 614, 416, 223], "900 K": [860, 662, 464, 268]}, "seebeck_coefficient_with_scattering_by_density_of_states_microvolt_per_K": {"300 K": [639, 441, 251, 104], "600 K": [749, 550, 353, 165], "900 K": [803, 605, 407, 212]}, "seebeck_coefficient_by_axis_microvolt_per_K": {"best conducting": {"300 K": [711, 513, 318, 145], "600 K": [811, 613, 416, 224], "900 K": [860, 662, 463, 267]}, "second": {"300 K": [734, 536, 339, 168], "600 K": [825, 626, 428, 234], "900 K": [874, 675, 477, 281]}, "third": {"300 K": [738, 540, 346, 147], "600 K": [799, 601, 402, 206], "900 K": [843, 645, 447, 251]}}, "conductivity_over_relaxation_time_1e18_per_ohm_m_s": {"300 K": [0.0075, 0.075, 0.74, 6.6], "600 K": [0.0054, 0.054, 0.54, 5.1], "900 K": [0.0041, 0.041, 0.41, 3.9]}, "conductivity_over_relaxation_time_by_axis_1e18_per_ohm_m_s": {"best conducting": {"300 K": [0.01, 0.1, 1.0, 8.5], "600 K": [0.007, 0.07, 0.69, 6.5], "900 K": [0.0052, 0.052, 0.52, 5.0]}, "second": {"300 K": [0.0062, 0.062, 0.61, 5.7], "600 K": [0.005, 0.05, 0.49, 4.7], "900 K": [0.004, 0.04, 0.39, 3.8]}, "third": {"300 K": [0.0061, 0.061, 0.6, 5.4], "600 K": [0.0044, 0.044, 0.43, 3.9], "900 K": [0.0031, 0.031, 0.3, 2.8]}}, "fermi_level_below_the_valence_band_top_eV": {"300 K": [-0.15, -0.09, -0.03, 0.04], "600 K": [-0.37, -0.25, -0.13, 0.0], "900 K": [-0.61, -0.43, -0.26, -0.07]}, "conductivity_mass_in_electron_masses": {"300 K": [3.8, 3.8, 3.8, 4.3], "600 K": [5.2, 5.2, 5.2, 5.6], "900 K": [6.9, 6.9, 6.9, 7.3]}, "seebeck_mass_in_electron_masses": {"300 K": [6.0, 6.0, 6.1, 6.2], "600 K": [5.9, 5.9, 5.9, 5.8], "900 K": [5.7, 5.7, 5.7, 5.6]}, "highest_power_factor_over_relaxation_time_1e10_W_per_m_K2_s": {"300 K": 15, "600 K": 25, "900 K": 28}, "doping_at_that_power_factor_per_cm3": {"300 K": 9e+20, "600 K": 1e+21, "900 K": 1e+21}, "seebeck_coefficient_at_that_power_factor_microvolt_per_K": {"300 K": 158, "600 K": 223, "900 K": 268}, "gap_of_these_bands_eV": 3.57}, "structure": {"cell": {"a": 5.095, "b": 5.3, "c": 9.093, "beta": 123.81}, "sites": [["Mg", "2a", 0, 0, 0], ["Mg", "4e", 0.2287, 0.0527, 0.7363], ["W", "2d", 0.5, 0, 0.5], ["O", "4e", 0.1316, 0.1764, 0.4456], ["O", "4e", 0.2507, 0.6978, 0.4172], ["O", "4e", 0.3925, 0.074, 0.2636]], "relaxed_in": "r²SCAN", "starting_structure": "a calculated one from the Materials Project"}, "ground_state": {"method": "r²SCAN", "program": "dft", "energy_above_hull_meV_per_atom": 62, "magnetic_order": "none"}, "notes_on_the_results": {"notes": ["The bands have a gap of 3.57 eV, against a gap of 3.64 eV without spin–orbit coupling.", "Within 0.3 eV of their top, the valence bands have maxima at a point near k = (0.17, 0, −0.06) (2 valleys), at a point near k = (0.04, 0.24, −0.02) (2 valleys, 0.15 eV lower), at the zone-boundary point k = (0.5, 0, −0.5) (one valley, 0.19 eV lower), at a point near k = (0, 0.14, 0) (2 valleys, 0.20 eV lower) and further off at other points. Here k is in the reciprocal axes of the conventional cell. Valleys with a barrier of under 15 meV between them count as one.", "The highest power factor is sought among the dopings of 10¹⁷ to 10²¹ per cm³ that give the coefficient the carriers' own sign, and leave the Fermi level within 0.5 eV of the gap. At 600 and 900 K it is still rising at one of those limits.", "The remaining notes are on the crystal's structure and ground state.", "Another structure of this formula, one from Alexandria in space group R-3, lies 29 meV per atom below the crystal."]}, "run_times": {"this_property": ["r²SCAN+SOC single point with band energies, 2 runs (20 atoms, 54 k-points): 26 s (bands at 63 k-points) and 49 s (bands at 181 k-points) on 16 vCPUs (AMD EPYC).", "BoltzTraP2, band interpolation and Boltzmann transport (20 atoms, 20 bands, 212 irreducible k-points): 8 s on 4 vCPUs (AMD EPYC).", "BoltzTraP2, band interpolation and search for valleys (20 atoms, 20 bands, 212 irreducible k-points): 3 s on 4 vCPUs (AMD EPYC).", "Together these used 21 vCPU-minutes."]}}